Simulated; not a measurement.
{"formula": "Cu3Si", "space_group": "Pmm2", "property": "plasma frequency and Fermi velocity", "method": {"name": "r²SCAN", "program": "The DFT code and BoltzTraP2 26.3.1", "known_error": "In our tests on 28 metals, its plasma frequencies missed the measured ones by 13% in the median and were mostly too high, most of all in the magnets Fe and FeSn, at 1.7 and 2.6 times the measured."}, "notes": ["BoltzTraP2 interpolated the bands from 666 irreducible k-points. The sums over the Fermi surface are at 300 K, without spin–orbit coupling. The plasma frequency is Drude's, unscreened. All electrons are taken to have one mean free path λ, which isn't calculated. Correlations that make electrons heavier are left out."], "caution": "The crystal's structure or ground state is in some doubt; see the notes after the results.", "structure": {"cell": {"a": 2.647, "b": 4.039, "c": 4.375}, "sites": [["Cu", "1a", 0, 0, 0], ["Cu", "1b", 0, 0.5, 0.3393], ["Cu", "1c", 0.5, 0, 0.5089], ["Si", "1d", 0.5, 0.5, 0.8409]], "relaxed_in": "r²SCAN", "starting_structure": "a calculated one from the Alexandria database"}, "values": {"plasma_frequency_eV": 7.42, "rms_fermi_velocity_1e5_m_per_s": 9.83, "resistivity_times_mean_free_path_1e-16_ohm_m2": 9.02, "lowest_plasma_frequency_eV": 7.07, "highest_plasma_frequency_eV": 7.6, "resistivity_times_mean_free_path_along_best_axis_1e-16_ohm_m2": 8.53, "resistivity_times_mean_free_path_along_worst_axis_1e-16_ohm_m2": 9.85}, "ground_state": {"method": "r²SCAN", "program": "dft", "energy_above_hull_meV_per_atom": 75, "magnetic_order": "none"}, "notes_on_the_results": {"notes": ["The plasma frequency is 7.60 eV along a, 7.58 along b and 7.07 along c, with a root mean square of 7.42. On their own k-mesh, these sums have 0.26 states per eV and atom at the Fermi level.", "The resistivity times λ is 8.53 × 10⁻¹⁶ Ω m² along a, 8.80 along b and 9.85 along c, with a harmonic mean of 9.02.", "The remaining notes are on the crystal's structure and ground state.", "Another structure of this formula, one built by analogy in space group Pmmn, lies 63 meV per atom below the crystal."]}, "run_times": {"this_property": ["r²SCAN single point with band energies, 3 runs (4 atoms, 924 k-points): from 16 s (bands at 270 k-points) to 20 s (bands at 320 k-points) on 4 vCPUs (AMD EPYC), summing to 56 s.", "BoltzTraP2, band interpolation and Boltzmann transport, 2 runs (4 atoms, 3 bands): 8 s (270 irreducible k-points) and 9 s (666 irreducible k-points) on 4 vCPUs (AMD EPYC).", "Together these used 4.9 vCPU-minutes."]}}